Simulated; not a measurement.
{"formula": "WMo3Se4S4", "space_group": "P3m1", "property": "large polarons", "method": {"name": "r²SCAN+rVV10, by Fröhlich's model and Feynman's solution of it, from the band masses, the Born charges and the vibrations at Γ, with the response to a field in r²SCAN", "program": "dft", "known_error": "In our tests on six simple semiconductors and halides, the electrons' coupling lay within 20% of the value that follows from measurements in five (listed by Devreese, arXiv:cond-mat/0004497) and was half of it in CuCl (whose measured phonon we took from memory), and holes, edges of d or f bands and compounds of Pb, Bi or Po weren't tested."}, "notes": ["Spin–orbit coupling is left out. Where an edge is made of the levels of W or Se, other than s levels, it can change that carrier's mass severalfold, and the other values change with the mass.", "Masses are in electron masses, at the polar phonons' energy from each band edge, and α is the Fröhlich coupling. The model leaves out short-range forces, which can trap a carrier whatever its α."], "caution": "Some of these results are doubtful; see the notes after them.", "values": {"electron_frohlich_coupling": null, "electron_polaron_binding_meV": null, "electron_polaron_mass_m_e": null, "hole_frohlich_coupling": 0.023, "hole_polaron_binding_meV": 0.86, "hole_polaron_mass_m_e": 0.91, "mean_longitudinal_polar_phonon_meV": 38}, "structure": {"cell": {"a": 3.235, "c": 25.587}, "sites": [["W", "1a", 0, 0, 0], ["Mo", "1a", 0, 0, 0.4911], ["Mo", "1b", "1/3", "2/3", 0.2416], ["Mo", "1b", "1/3", "2/3", 0.7497], ["Se", "1a", 0, 0, 0.6839], ["Se", "1a", 0, 0, 0.8154], ["Se", "1b", "1/3", "2/3", 0.4254], ["Se", "1b", "1/3", "2/3", 0.5569], ["S", "1a", 0, 0, 0.1815], ["S", "1a", 0, 0, 0.3017], ["S", "1b", "1/3", "2/3", 0.0602], ["S", "1b", "1/3", "2/3", 0.9397]], "relaxed_in": "r²SCAN+rVV10", "starting_structure": "a calculated one from the Alexandria database"}, "ground_state": {"method": "r²SCAN+rVV10", "program": "dft", "energy_above_hull_meV_per_atom": 14, "magnetic_order": "none"}, "notes_on_the_results": {"notes": ["ε∞ is 12.13 and ε₀ is 12.3, and 1/ε∞ − 1/ε₀, as a mean over directions, is 0.00125. The longitudinal polar modes that screen most lie between 36 and 46 meV.", "Electrons, at K: by our interpolation, one of their bands is flat, or curves the other way, in some direction, so no mass is given, and the model isn't applied.", "Holes, at Γ: the conductivity mass is 0.91, and α uses ⟨√m⟩² = 0.90. Summed over the polar modes, α is 0.02, and with a mean phonon of 38 meV the length √(ħ/2mω) is 10.6 Å. The polaron is bound by 0.86 meV, and its mass is 0.91. By direction and band, the masses run from about 0.67 to 2.3 or more, so one mass stands for them only roughly.", "Each band within 0.12 eV of an edge is calculated out to 0.4 Å⁻¹ from it, and interpolated smoothly between the calculated directions. The conductivity mass is from the carriers' mean squared speed in those bands, by Boltzmann's weights. Their kT is set to two fifths of the phonons' energy, so that a parabolic band's current would be carried at that energy.", "For the coupling and the range of masses, a band is taken as a parabola in each direction, which understates α and the polaron's mass where it flattens further out. Where it doesn't reach the phonons' energy, the parabola is fitted where it comes nearest to that, and is rough. In the coupling, a split-off band counts by its Boltzmann factor at 300 K, or is left out if it's over 0.04 eV away and flat in some direction. A polaron's mass is the conductivity mass times the factor that Feynman's whole solution gives for the ellipsoid that best fits its band.", "The lowest vibration at Γ, at 17 cm⁻¹, is too near zero to tell whether the crystal would distort.", "With so narrow a calculated gap, ε∞ and a light band's mass can be far off, and the polarons' values with them.", "The remaining notes are on the crystal's structure and ground state.", "At its size, the gap in r²SCAN+rVV10 is typically 20 to 40% too narrow, by our tests, and can be under half the real one."]}, "run_times": {"this_property": ["r²SCAN+rVV10 finite-difference Γ-point phonons with their ground state (12 atoms, 144 k-points): 97 s on 16 vCPUs (AMD EPYC).", "r²SCAN DFPT permittivity and Born charges with their ground state (12 atoms, 144 k-points, further k-points of its own for the field's response): 30 s on 16 vCPUs (AMD EPYC).", "r²SCAN+rVV10 single point with band energies, 2 runs (12 atoms, 144 k-points): 9 s (bands at 56 k-points) and 10 s (bands at 70 k-points) on 16 vCPUs (AMD EPYC).", "r²SCAN+rVV10 single point with band energies (12 atoms, 144 k-points, bands at 169 k-points): 2.1 min on 4 vCPUs (Intel Xeon).", "Together these used 47 vCPU-minutes."]}}